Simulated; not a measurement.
{"formula": "Sn6NbOF15", "space_group": "Cc", "property": "spin–orbit splittings at the band edges", "method": {"name": "r²SCAN with spin–orbit coupling", "program": "dft", "known_error": "In our tests on 11 semiconductors with no atom heavier than tellurium, r²SCAN's split-off energies were typically 5% under the measured ones (in Carrier and Wei, arXiv:cond-mat/0403409), while its gaps are usually too narrow, and its spin splittings have had only one test against measurement (Sakano et al., arXiv:1205.3005)."}, "notes": ["The bands, and so the gap, were made self-consistent with spin–orbit coupling, with no atom moved.", "Coordinates of k are in the reciprocal axes of the conventional cell.", "The remaining notes are on the crystal's structure and ground state.", "In a wide-gap oxide of Ti, V, Nb, Ta, Mo or W, the gap in r²SCAN is typically 0 to 15% below the measured edge of absorption, by our tests."], "values": {"r²SCAN_gap_without_the_coupling_eV": 3.13, "r²SCAN_gap_with_the_coupling_eV": 3.12, "valence_top_at": "near k = (0.96, 0.29, 0)", "conduction_bottom_at": "near k = (0.75, 0.42, 0.25)", "valence_spin_splitting_meV": 1, "conduction_spin_splitting_meV": 4, "conduction_spin_splitting_coefficient_α_eV_Å": "under 0.05"}, "structure": {"cell": {"a": 18.795, "b": 7.967, "c": 10.868, "beta": 91.12}, "sites": [["Sn", "4a", 0, 0.0778, 0], ["Sn", "4a", 0.0581, 0.4108, 0.3463], ["Sn", "4a", 0.1311, 0.1836, 0.7263], ["Sn", "4a", 0.2818, 0.1812, 0.4031], ["Sn", "4a", 0.3546, 0.4113, 0.7801], ["Sn", "4a", 0.4128, 0.0785, 0.1279], ["Nb", "4a", 0.2019, 0.3295, 0.0522], ["O", "4a", 0.15, 0.3383, 0.9139], ["F", "4a", 0.0415, 0.3489, 0.7579], ["F", "4a", 0.0558, 0.1318, 0.5724], ["F", "4a", 0.0721, 0.0242, 0.8363], ["F", "4a", 0.1474, 0.4978, 0.6356], ["F", "4a", 0.1473, 0.163, 0.1378], ["F", "4a", 0.265, 0.3364, 0.2154], ["F", "4a", 0.2674, 0.1579, 0.0006], ["F", "4a", 0.2704, 0.499, 0.5068], ["F", "4a", 0.34, 0.0224, 0.2929], ["F", "4a", 0.3572, 0.1324, 0.5544], ["F", "4a", 0.3699, 0.3478, 0.3677], ["F", "4a", 0.4235, 0.495, 0.1529], ["F", "4a", 0.4452, 0.3796, 0.9035], ["F", "4a", 0.4666, 0.1217, 0.7246], ["F", "4a", 0.4902, -0.004, 0.9764]], "relaxed_in": "r²SCAN", "starting_structure": "a calculated one from the Materials Project"}, "ground_state": {"method": "r²SCAN", "program": "dft", "energy_above_hull_meV_per_atom": 0, "magnetic_order": "none"}, "notes_on_the_results": {"notes": ["Without the coupling, neither edge is a threefold level that lies clear of the other bands, so no split-off energy is given.", "Spins at the valence edge: the band's two branches lie within 1 meV of each other. The edge is a valley away from the k-points at which time reversal makes them meet, so it has no linear coefficient.", "Spins at the conduction edge: the band's two branches lie 3.8 meV apart. The edge lies 0.178 Å⁻¹ from the zone-boundary point k = (0.5, 0.5, −0.5), where time reversal makes them meet, and 1.8 meV lower than the band there. Near that point they have no splitting that is linear in k, or one with a coefficient under 0.05 eV Å. The fit gives about 0.017, which is too small to be resolved here."]}, "run_times": {"this_property": ["r²SCAN+SOC single point with band energies (46 atoms, 18 k-points, with a search for the band edges over many further k-points): 5.9 min on 16 vCPUs (AMD EPYC)."]}}